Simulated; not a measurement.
{"formula": "Ni2PdTe3", "space_group": "P2_1/m", "property": "plasma frequency and Fermi velocity", "method": {"name": "r²SCAN+rVV10", "program": "The DFT code and BoltzTraP2 26.3.1", "known_error": "In our tests on 28 metals, its plasma frequencies missed the measured ones by 13% in the median and were mostly too high, most of all in the magnets Fe and FeSn, at 1.7 and 2.6 times the measured."}, "notes": ["BoltzTraP2 interpolated the bands from 576 irreducible k-points. The sums over the Fermi surface are at 300 K, without spin–orbit coupling. The plasma frequency is Drude's, unscreened. All electrons are taken to have one mean free path λ, which isn't calculated. Correlations that make electrons heavier are left out."], "values": {"plasma_frequency_eV": 3.16, "rms_fermi_velocity_1e5_m_per_s": 3.58, "resistivity_times_mean_free_path_1e-16_ohm_m2": 18.8, "lowest_plasma_frequency_eV": 2.52, "highest_plasma_frequency_eV": 3.9, "resistivity_times_mean_free_path_along_best_axis_1e-16_ohm_m2": 12.7, "resistivity_times_mean_free_path_along_worst_axis_1e-16_ohm_m2": 28.0}, "structure": {"cell": {"a": 7.277, "b": 3.738, "c": 9.634, "beta": 103.02}, "sites": [["Ni", "2e", 0.044, 0.25, 0.4196], ["Ni", "2e", 0.6139, 0.25, 0.1042], ["Pd", "2e", 0.2175, 0.25, 0.6985], ["Te", "2e", 0.585, 0.25, 0.8432], ["Te", "2e", 0.7293, 0.25, 0.5045], ["Te", "2e", 0.9618, 0.25, 0.1576]], "relaxed_in": "r²SCAN+rVV10", "starting_structure": "a calculated one from the Alexandria database"}, "ground_state": {"method": "r²SCAN+rVV10", "program": "dft", "energy_above_hull_meV_per_atom": 51, "magnetic_order": "none"}, "notes_on_the_results": {"notes": ["The plasma frequency is 3.90 eV along b, 2.90 along a and 2.52 normal to the ab plane, with a root mean square of 3.16. On their own k-mesh, these sums have 0.64 states per eV and atom at the Fermi level.", "The resistivity times λ is 12.7 × 10⁻¹⁶ Ω m² along b, 22.3 along a and 28.0 normal to the ab plane, with a harmonic mean of 18.8."]}, "run_times": {"this_property": ["r²SCAN+rVV10 single point with band energies, 5 runs (12 atoms, 168 k-points): from 18 s (bands at 88 k-points) to 44 s (bands at 320 k-points) on 16 vCPUs (AMD EPYC), summing to 2.5 min.", "BoltzTraP2, band interpolation and Boltzmann transport, 3 runs (12 atoms, 9 bands): from 3 s (88 irreducible k-points) to 4 s (224 irreducible k-points) on 4 vCPUs (Intel Xeon), summing to 10 s.", "Together these used 41 vCPU-minutes."]}}